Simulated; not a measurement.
{"series": "Permittivity and gap: perovskite BaTiO₃ with 2 Na for Ba and 2 M for Ti in 8 formula units, with its cations in a quasi-random order, stress-free", "what_changes": "M", "about": "These values are gathered from the members' own records, and the series may have further members that aren't given here. A pair of members is compared in the methods that have both. The methods disagree on it if two put it in opposite orders, each by more than any stated margin, and it's otherwise too close to tell if one is within that margin. Signs are counted likewise. A percentage is null where the mean size is within the margin. Agreement between methods doesn't show that they're right.", "quantities": [{"quantity": "1000 over the mean static permittivity", "methods_and_checks": ["DFT in VASP at 0 K, in small ordered cells, from structures that the learned potential PET-MAD proposed. Each functional has its own relaxations. A ferroelectric cell's permittivity is that of one frozen domain. So a dopant or strain that makes it more polar can lower it here, and yet raise it at room temperature, by bringing the Curie point nearer. No such permittivity has a check against measurements. Of the checks against measurements that bear on such cells, r²SCAN+rVV10 passed 2 and missed 3, as the members' records say. It missed the check of changes with doping and alloying. A doped cell is one arrangement in one shape of cell, either of which can decide the sign of a change."], "members": [{"member": "Nb", "note": "As the cell repeats, its added Na and Nb atoms form endless rows of sites under 4 Å apart. By formal charges, its ions' shifts give a polarisation in µC/cm² of 22.1 in r²SCAN+rVV10, 21.3 in PBEsol and 18.5 in the LDA. Its own record lists a doubt.", "r²SCAN+rVV10": 10.2, "PBEsol": 9.9, "LDA": 8.9}, {"member": "Ta", "note": "As the cell repeats, its added Na and Ta atoms form endless rows of sites under 4 Å apart. By formal charges, its ions' shifts give a polarisation in µC/cm² of 19.7 in r²SCAN+rVV10, 19.4 in PBEsol and 17.4 in the LDA. Its own record lists a doubt.", "r²SCAN+rVV10": 15.0, "PBEsol": 14.1, "LDA": 11.7}], "agreement": {"margin": 0.4, "all methods": {"on_each_member's_sign": {"agree": 2, "disagree": 0}, "on_each_pair's_order": {"agree": 1, "disagree": 0}}, "PBEsol against r²SCAN+rVV10": {"on_each_member's_sign": {"agree": 2, "disagree": 0}, "on_each_pair's_order": {"agree": 1, "disagree": 0}, "mean_difference": -0.6, "mean_absolute_difference_as_percent_of_the_mean_size": 4.8, "mean_absolute_difference_in_changes_between_members_as_percent_of_their_mean_size": 12.5}, "LDA against r²SCAN+rVV10": {"on_each_member's_sign": {"agree": 2, "disagree": 0}, "on_each_pair's_order": {"agree": 1, "disagree": 0}, "mean_difference": -2.3, "mean_absolute_difference_as_percent_of_the_mean_size": 18.3, "mean_absolute_difference_in_changes_between_members_as_percent_of_their_mean_size": 41.7}}}, {"quantity": "the permittivity between fields of ±1 MV/cm along the most polarisable axis", "methods_and_checks": ["DFT in VASP at 0 K, in small ordered cells, from structures that the learned potential PET-MAD proposed. Each functional has its own relaxations. Of the checks against measurements that bear on such cells, r²SCAN+rVV10 passed none and missed 1, as the members' records say. A doped cell is one arrangement in one shape of cell, either of which can decide the sign of a change."], "members": [{"member": "Nb", "note": "As the cell repeats, its added Na and Nb atoms form endless rows of sites under 4 Å apart. The field switches it in every functional. Its own record lists a doubt.", "r²SCAN+rVV10": 217.0, "PBEsol": 219.0, "LDA": 198.0}, {"member": "Ta", "note": "As the cell repeats, its added Na and Ta atoms form endless rows of sites under 4 Å apart. The field switches it in every functional. Its own record lists a doubt.", "r²SCAN+rVV10": 203.0, "PBEsol": 204.0, "LDA": 185.0}], "agreement": {"margin": 5.9, "all methods": {"on_each_member's_sign": {"agree": 2, "disagree": 0}, "on_each_pair's_order": {"agree": 1, "disagree": 0}}, "PBEsol against r²SCAN+rVV10": {"on_each_member's_sign": {"agree": 2, "disagree": 0}, "on_each_pair's_order": {"agree": 1, "disagree": 0}, "mean_difference": 1.5, "mean_absolute_difference_as_percent_of_the_mean_size": 0.7, "mean_absolute_difference_in_changes_between_members_as_percent_of_their_mean_size": 7.1}, "LDA against r²SCAN+rVV10": {"on_each_member's_sign": {"agree": 2, "disagree": 0}, "on_each_pair's_order": {"agree": 1, "disagree": 0}, "mean_difference": -18.5, "mean_absolute_difference_as_percent_of_the_mean_size": 8.8, "mean_absolute_difference_in_changes_between_members_as_percent_of_their_mean_size": 7.1}}}, {"quantity": "the gap, in eV", "methods_and_checks": ["DFT in VASP at 0 K, in small ordered cells, from structures that the learned potential PET-MAD proposed. Each functional has its own relaxations, but for the hybrids and any G₀W₀, which are on the r²SCAN+rVV10 structures. Of the checks against measurements that bear on such cells, HSE06 passed 1 and missed none, as the members' records say. A doped cell is one arrangement in one shape of cell, either of which can decide the sign of a change."], "members": [{"member": "Nb", "note": "As the cell repeats, its added Na and Nb atoms form endless rows of sites under 4 Å apart. Its own record lists a doubt.", "r²SCAN+rVV10": 2.45, "PBEsol": 2.05, "LDA": 1.93, "HSE06": 3.52, "dielectric-dependent hybrid": 3.58}, {"member": "Ta", "note": "As the cell repeats, its added Na and Ta atoms form endless rows of sites under 4 Å apart. Its own record lists a doubt.", "r²SCAN+rVV10": 2.6, "PBEsol": 2.19, "LDA": 2.05, "HSE06": 3.69, "dielectric-dependent hybrid": 3.78}], "agreement": {"margin": 0.02, "all methods": {"on_each_member's_sign": {"agree": 2, "disagree": 0}, "on_each_pair's_order": {"agree": 1, "disagree": 0}}, "PBEsol against r²SCAN+rVV10": {"on_each_member's_sign": {"agree": 2, "disagree": 0}, "on_each_pair's_order": {"agree": 1, "disagree": 0}, "mean_difference": -0.405, "mean_absolute_difference_as_percent_of_the_mean_size": 16.0, "mean_absolute_difference_in_changes_between_members_as_percent_of_their_mean_size": 6.7}, "LDA against r²SCAN+rVV10": {"on_each_member's_sign": {"agree": 2, "disagree": 0}, "on_each_pair's_order": {"agree": 1, "disagree": 0}, "mean_difference": -0.535, "mean_absolute_difference_as_percent_of_the_mean_size": 21.2, "mean_absolute_difference_in_changes_between_members_as_percent_of_their_mean_size": 20.0}, "HSE06 against r²SCAN+rVV10": {"on_each_member's_sign": {"agree": 2, "disagree": 0}, "on_each_pair's_order": {"agree": 1, "disagree": 0}, "mean_difference": 1.08, "mean_absolute_difference_as_percent_of_the_mean_size": 42.8, "mean_absolute_difference_in_changes_between_members_as_percent_of_their_mean_size": 13.3}, "dielectric-dependent hybrid against r²SCAN+rVV10": {"on_each_member's_sign": {"agree": 2, "disagree": 0}, "on_each_pair's_order": {"agree": 1, "disagree": 0}, "mean_difference": 1.15, "mean_absolute_difference_as_percent_of_the_mean_size": 45.7, "mean_absolute_difference_in_changes_between_members_as_percent_of_their_mean_size": 33.3}}}]}